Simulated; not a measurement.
{"formula": "CsGeCl3", "space_group": "R3m", "property": "relaxed structure and ground state", "method": {"name": "PBE0", "program": "dft", "in_general": "The crystal is relaxed with density functional theory in a plane-wave PAW code, using PBE0, a hybrid functional with a quarter of exact exchange, with spin. DFT starts from a learned potential's guess (PET-MAD or PET-OMat) where that lies near the starting structure, and from the starting structure too where the guess goes far. A few collinear magnetic orders are tried wherever a moment survives, and the relaxation keeps the starting symmetry unless such an order lowers it. All this is at 0 K, for perfectly ordered crystals, without zero-point energy, spin–orbit coupling, a Hubbard U or long-range dispersion forces. Here r²SCAN relaxes each crystal first and searches its magnetic orders. PBE0 then relaxes it again on a coarser k-mesh, and its energy is corrected to the usual mesh by the change that r²SCAN shows between the two. In HSE06, where we tested it, that leaves an error of about 2 meV per atom in an insulator, and up to 20 in a metal. Where both functionals give a crystal no moments and a gap of over 0.15 eV, and r²SCAN shows that the coarser mesh displaces its structure, that is corrected in the same way.", "caveats": ["Here k is in the reciprocal axes of the conventional cell. PBE0 is meant for wide gaps. In our tests, those that it put under 5 eV were 0.5 eV too wide on average, though ZnO's and AgCl's were a little too narrow."]}, "structure": {"cell": {"a": 7.806, "c": 9.658}, "sites": [["Cs", "3a", 0, 0, 0], ["Ge", "3a", 0, 0, 0.4829], ["Cl", "9b", 0.148, 0.852, 0.3527]], "relaxed_in": "PBE0", "starting_structure": "a calculated one from the Materials Project", "before_relaxation": {"space_group": "R3m", "cell": {"a": 7.694, "c": 9.535}, "sites": [["Cs", "3a", 0, 0, 0], ["Ge", "3a", 0, 0, 0.4829], ["Cl", "9b", 0.1506, 0.8494, 0.351]]}}, "values": {"volume_Å3_per_atom": 33.98, "density_g_per_cm3": 3.05, "formation_energy_eV_per_atom": -1.429, "band_gap_eV": 3.82, "least_direct_gap_eV": 3.82, "magnetic_order": "none"}, "notes_on_the_results": {"notes": ["Relaxed CsGeCl₃: space group R3m, 5 atoms in the primitive cell, 33.98 Å³ per atom, 3.05 g/cm³", "Neighbours: Cs has 12 Cl (6 at 3.92, 3 at 3.93 and 3 at 3.95 Å) [CsCl₁₂ cuboctahedron]. Ge has 3 Cl at 2.36 Å [GeCl₃ trigonal pyramid]. Cl has 1 Ge at 2.36 Å and 4 Cs (2 at 3.92, 1 at 3.93 and 1 at 3.95 Å).", "Formation energy: −1.429 eV per atom, from bcc Cs (space group Im-3m), Ge (space group Fd-3m) and Cl₂ molecules.", "Magnetism: no moments.", "r²SCAN had relaxed the crystal to 32.40 Å³ per atom.", "Band gap (PBE0): 3.82 eV, direct, at the zone-boundary point k = (0, 0, 1.5). On this structure r²SCAN's gap is 2.68 eV, and direct. Here k is in the reciprocal axes of the conventional cell. PBE0 is meant for wide gaps. In our tests, those that it put under 5 eV were 0.5 eV too wide on average, though ZnO's and AgCl's were a little too narrow."]}, "run_times": {"this_calculation": ["r²SCAN single point, 4 runs (5 atoms): from 3 s (32 k-points) to 6 s (256 k-points) on 4 vCPUs (AMD EPYC), summing to 20 s.", "r²SCAN relaxation (5 atoms, 54 k-points, 3 steps): 5 s on 4 vCPUs (AMD EPYC).", "PBE0 relaxation (5 atoms, 32 k-points, 6 steps): 17 s on 16 vCPUs (AMD EPYC).", "r²SCAN single point with band energies, 2 runs (5 atoms, 54 k-points): 4 s (bands at 17 k-points) and 6 s (bands at 69 k-points) on 4 vCPUs (AMD EPYC).", "PBE0 single point (5 atoms, 54 k-points): 5 s on 16 vCPUs (AMD EPYC).", "Together these used 8.2 vCPU-minutes."]}}